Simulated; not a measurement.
{"material": "amorphous SiO₂/largely crystalline HfO₂ with an oxide layer of 75% Y and 25% Ti", "family": "dipole layers between amorphous silica and largely crystalline hafnia", "design": {"dopant": "Ti", "codopant": "Y", "share": 75}, "added_cations_1e14_per_cm2": {"Ti": 1.81, "Y": 5.44}, "method": "Learned potentials made this structure. NEP89 quenched the two films, and PET-MAD relaxed them, and then, with every mass set to 25 u, melted the middle of the stack at 5000 K, held it at 3200 K for 4.5 ps, cooled it to 1400 K in 9 ps and then to 100 K, and relaxed it. r²SCAN at 500 eV (PAW, Γ point, dipole correction) then relaxed it for up to 12 steps, towards 0.12 eV/Å. Atoms tagged 0 stayed where the potentials put them, and those tagged 2 moved as one body. The undoped stacks' and crystalline oxides' values were calculated beforehand in the DFT code, with the same PAW files. A threshold shift is the vacuum step of a blank, which is the same stack with a layer of HfO₂, less this stack's.", "check_against_measurements": "This method missed its check: for six elements, differences between mean shifts were 0.32 V off, where 0.25 was allowed and predicting no change gives 0.44. That supports a large change's direction, and not its size. The other quantities are unchecked. Measured with Ti alone, in other stacks: about +0.25 V for 1 nm of its oxide (Maeng et al., Applied Physics Letters 96, 082905, 2010). Measured with Y alone, in other stacks: −0.14 V for 0.1 nm of its oxide, and −0.22 V for 0.7 nm (Zheng et al., IEEE Transactions on Electron Devices, 2022).", "limits": "There is no silicon channel, gate metal or fixed charge, and the layer was put at the interface by hand. The potentials have no explicit long-range electrostatics. PET-MAD's energies favour large dipoles more than r²SCAN's do, so it probably exaggerates differences between layers. The slab's free faces can set its gap. The melt's height is fixed by an assumed volume for each oxide, which the added thickness mostly repeats.", "note": "This is one small glass. Its step scatters from glass to glass by 0.6 to 1.2 V, depending on the layer, so only the mean of many is a prediction. A state's shares are as the DFT code divides it among the atoms, and another division would give other shares.", "zero_of_the_shifts": "The blank only adds HfO₂ to HfO₂, which should shift nothing, yet its vacuum step lies 0.26 ± 0.05 V from that of the stack with no layer, for an unknown cause. So the zero of these shifts is unsure by about that much, and those from the blank were mostly more negative than the measured ones. This layer's mean shift is negative from the blank and positive from the stack with no layer, so the calculation doesn't show which way it moves a threshold.", "threshold_shift_of_all_cells_V": {"mean": -0.217, "standard_error": 0.07, "cells": 128, "mean_from_the_stack_with_no_layer": 0.047}, "r2SCAN": {"vacuum_step_hafnia_less_silica_eV": -0.908, "slab_gap_eV": 3.218, "highest_filled_state_shares": {"O": 0.95, "Si": 0.01, "Hf": 0.03, "Ti": 0.0, "Y": 0.01}, "lowest_empty_state_shares": {"O": 0.2, "Si": 0.0, "Hf": 0.05, "Ti": 0.75, "Y": 0.0}, "threshold_shift_V": -0.71, "largest_force_left_eV_per_angstrom": 0.09, "dopants": {"Ti": {"effective_coordination_number": 4.77, "oxygen_bond_angstrom": 1.883, "share_of_its_oxygens_on_Si": 0.2, "share_of_its_oxygens_on_Hf": 0.7}, "Y": {"effective_coordination_number": 5.51, "oxygen_bond_angstrom": 2.265, "share_of_its_oxygens_on_Si": 0.46, "share_of_its_oxygens_on_Hf": 0.57}}, "Si_O_Si_bridges": 42, "oxygens_on_one_Si": 12, "O_O_bonds": 0}, "structure_from_the_learned_potentials": {"cell_angstrom": [10.5, 10.5, 29.0], "elements": "O O O O Si O Si O O O O O Si O O Si Si Si O Si Si O O O Si O Si O O Si O O O Si O O O O O Si Si O O Si O O O O O Si Si O O O O O O Si Si O Si O O O Si Si O O Si O O Si O O Hf Hf O O O O O O O O O Hf Hf O Hf O Hf Hf Hf Hf O O Hf O Hf O O O O O O O O Hf Hf O Hf Hf Hf O O O Hf O O O O O O Hf O Hf O O O O O O Hf Hf O O O Hf O O O O Hf Hf O O Ti O O Y Y O O Ti O Y O Y O O O Y Y O O", "tags": "101100001101111010111001000011101101111100010001011101000000111001010010112112121122211212111222212212111212222211222221211211111212212111122212111111111111111111111", "positions_angstrom": [[4.53, 8.534, 9.794], [8.443, 6.073, 7.758], [8.476, 3.372, 11.835], [5.388, 9.924, 11.99], [9.724, 2.888, 8.24], [2.887, 0.908, 7.944], [4.263, 3.494, 6.912], [10.034, 6.24, 5.748], [0.705, 9.314, 10.07], [9.354, 0.875, 12.177], [4.219, 4.968, 6.245], [9.429, 6.262, 10.393], [3.388, 1.834, 9.211], [9.486, 1.835, 15.092], [1.261, 5.034, 11.102], [7.697, 0.242, 5.769], [1.882, 3.537, 11.372], [8.454, 5.959, 6.125], [7.108, 0.47, 13.884], [4.473, 5.247, 12.026], [1.624, 5.781, 16.308], [3.634, 6.554, 8.107], [2.22, 6.694, 5.942], [0.503, 2.858, 12.017], [1.938, 1.7, 6.858], [7.77, 4.581, 5.535], [6.352, 8.117, 6.029], [4.83, 7.526, 5.884], [7.45, 4.602, 9.796], [5.196, 9.904, 10.36], [6.016, 4.675, 12.146], [3.028, 2.708, 6.156], [8.902, 8.802, 8.919], [8.777, 5.368, 9.201], [8.655, 2.882, 7.052], [9.473, 2.058, 9.689], [2.712, 3.954, 18.7], [4.132, 6.252, 13.215], [2.265, 2.468, 10.209], [9.571, 2.219, 11.341], [7.491, 9.409, 8.412], [9.236, 10.458, 5.326], [0.541, 7.594, 7.843], [1.504, 8.39, 11.127], [6.641, 9.567, 5.297], [3.904, 3.24, 8.504], [10.012, 4.357, 8.874], [6.652, 9.959, 9.675], [6.643, 8.289, 7.612], [3.78, 7.098, 9.63], [6.998, 3.747, 11.159], [2.307, 7.368, 10.203], [7.672, 0.173, 7.403], [0.515, 7.484, 12.035], [0.144, 10.117, 7.61], [0.609, 8.67, 5.442], [5.844, 3.1, 6.741], [0.024, 8.908, 8.691], [0.727, 7.261, 6.243], [7.322, 1.73, 5.217], [0.006, 5.973, 11.595], [3.396, 3.896, 12.059], [4.424, 5.936, 10.546], [1.306, 0.767, 5.685], [0.179, 10.134, 5.98], [2.151, 10.344, 13.323], [0.671, 2.4, 7.658], [6.148, 2.417, 11.05], [3.73, 6.478, 6.509], [7.495, 7.1, 5.483], [4.288, 0.761, 10.069], [7.357, 3.101, 6.123], [0.468, 8.322, 17.843], [5.125, 8.916, 20.117], [7.434, 7.121, 23.355], [3.722, 2.049, 18.412], [2.199, 1.693, 19.65], [8.582, 1.871, 23.783], [8.222, 7.23, 18.05], [8.908, 3.622, 21.97], [10.338, 3.313, 18.044], [10.438, 0.342, 18.005], [3.332, 5.367, 23.78], [0.934, 3.618, 21.777], [0.895, 8.87, 23.735], [3.855, 8.354, 18.681], [9.154, 0.232, 14.101], [8.583, 8.869, 23.783], [6.467, 3.608, 19.596], [6.183, 3.623, 21.77], [0.97, 0.076, 19.728], [6.411, 0.142, 19.572], [0.971, 3.552, 19.618], [7.434, 3.621, 23.356], [3.338, 8.874, 23.779], [6.142, 8.872, 23.724], [4.774, 8.873, 22.25], [2.292, 9.102, 19.666], [10.026, 8.871, 22.261], [3.337, 1.871, 23.779], [2.818, 0.992, 16.896], [3.654, 3.621, 21.962], [5.484, 8.902, 14.94], [2.869, 6.654, 19.213], [10.182, 8.885, 20.112], [3.658, 7.122, 21.97], [4.984, 1.888, 20.056], [4.773, 1.873, 22.249], [7.437, 0.12, 23.356], [0.893, 1.872, 23.738], [10.025, 1.872, 22.262], [2.187, 3.62, 23.36], [8.93, 1.856, 18.424], [7.796, 0.232, 17.911], [8.906, 7.124, 21.965], [6.137, 5.372, 23.727], [2.187, 7.121, 23.36], [6.184, 7.12, 21.768], [0.936, 7.124, 21.776], [7.591, 5.304, 19.723], [3.657, 0.124, 21.963], [4.983, 5.207, 20.092], [10.199, 1.859, 20.153], [2.192, 0.121, 23.361], [3.359, 8.793, 16.834], [0.937, 7.192, 19.454], [8.18, 8.628, 13.497], [5.304, 6.926, 18.206], [7.545, 1.833, 19.945], [0.89, 5.375, 23.728], [9.083, 5.5, 15.61], [8.58, 5.374, 23.779], [4.771, 5.371, 22.252], [6.758, 7.12, 19.623], [6.141, 1.874, 23.723], [7.594, 8.982, 19.694], [0.011, 5.385, 20.072], [4.425, 0.057, 15.958], [1.383, 7.185, 15.369], [8.91, 0.121, 21.97], [0.936, 0.12, 21.78], [6.185, 0.12, 21.77], [9.035, 9.062, 18.027], [10.021, 5.374, 22.255], [2.99, 9.706, 14.594], [9.451, 9.244, 15.877], [4.084, 5.263, 18.428], [2.696, 1.251, 12.862], [4.849, 1.505, 14.811], [9.039, 5.186, 17.788], [4.804, 1.738, 12.677], [9.873, 5.541, 13.0], [5.058, 3.667, 18.026], [6.536, 9.376, 13.492], [2.392, 9.279, 12.1], [9.67, 7.269, 14.538], [7.727, 3.385, 17.941], [3.689, 7.441, 14.957], [5.021, 0.241, 18.01], [3.269, 5.862, 16.612], [1.273, 4.514, 15.397], [10.011, 3.848, 14.451], [1.221, 9.7, 16.278], [0.663, 10.134, 13.982], [0.786, 5.849, 17.708]]}, "structure_after_r2SCAN": {"cell_angstrom": [10.5, 10.5, 29.0], "elements": "O O O O Si O Si O O O O O Si O O Si Si Si O Si Si O O O Si O Si O O Si O O O Si O O O O O Si Si O O Si O O O O O Si Si O O O O O O Si Si O Si O O O Si Si O O Si O O Si O O Hf Hf O O O O O O O O O Hf Hf O Hf O Hf Hf Hf Hf O O Hf O Hf O O O O O O O O Hf Hf O Hf Hf Hf O O O Hf O O O O O O Hf O Hf O O O O O O Hf Hf O O O Hf O O O O Hf Hf O O Ti O O Y Y O O Ti O Y O Y O O O Y Y O O", "tags": "101100001101111010111001000011101101111100010001011101000000111001010010112112121122211212111222212212111212222211222221211211111212212111122212111111111111111111111", "positions_angstrom": [[4.546, 8.571, 9.742], [8.443, 6.073, 7.758], [8.504, 3.366, 11.808], [5.405, 10.006, 11.921], [9.724, 2.888, 8.24], [2.887, 0.908, 7.944], [4.263, 3.494, 6.912], [10.034, 6.24, 5.748], [0.727, 9.288, 10.052], [9.385, 0.9, 12.156], [4.219, 4.968, 6.245], [9.566, 6.354, 10.291], [3.376, 1.843, 9.189], [9.415, 1.865, 15.293], [1.337, 5.014, 11.033], [7.697, 0.242, 5.769], [1.921, 3.503, 11.334], [8.454, 5.959, 6.125], [7.211, 0.518, 13.821], [4.545, 5.228, 11.876], [1.808, 5.806, 15.886], [3.634, 6.554, 8.107], [2.22, 6.694, 5.942], [0.519, 2.877, 11.983], [1.938, 1.7, 6.858], [7.77, 4.581, 5.535], [6.352, 8.117, 6.029], [4.83, 7.526, 5.884], [7.504, 4.715, 9.818], [5.2, 9.943, 10.308], [6.037, 4.562, 12.108], [3.028, 2.708, 6.156], [8.902, 8.806, 8.921], [8.832, 5.419, 9.185], [8.655, 2.882, 7.052], [9.478, 2.051, 9.668], [2.928, 4.055, 18.252], [4.209, 6.297, 12.987], [2.215, 2.458, 10.132], [9.598, 2.223, 11.31], [7.491, 9.409, 8.412], [9.236, 10.458, 5.326], [0.541, 7.594, 7.843], [1.566, 8.395, 11.091], [6.641, 9.567, 5.297], [3.904, 3.24, 8.504], [10.012, 4.357, 8.874], [6.671, 9.978, 9.667], [6.643, 8.289, 7.612], [3.847, 7.108, 9.602], [7.069, 3.744, 11.076], [2.393, 7.34, 10.234], [7.672, 0.173, 7.403], [0.61, 7.472, 12.023], [0.144, 10.117, 7.61], [0.609, 8.67, 5.442], [5.844, 3.1, 6.741], [0.024, 8.908, 8.691], [0.727, 7.261, 6.243], [7.322, 1.73, 5.217], [0.1, 5.971, 11.5], [3.476, 3.903, 11.901], [4.592, 5.926, 10.407], [1.306, 0.767, 5.685], [0.179, 10.134, 5.98], [2.253, 10.538, 13.105], [0.671, 2.4, 7.658], [6.262, 2.416, 10.809], [3.73, 6.478, 6.509], [7.495, 7.1, 5.483], [4.31, 0.799, 10.024], [7.357, 3.101, 6.123], [0.561, 8.278, 17.39], [5.332, 9.013, 19.654], [7.645, 7.239, 22.868], [3.921, 2.182, 17.982], [2.413, 1.841, 19.233], [8.792, 1.989, 23.296], [8.313, 7.343, 17.605], [9.119, 3.74, 21.483], [10.564, 3.416, 17.505], [10.641, 0.379, 17.544], [3.542, 5.485, 23.293], [1.145, 3.736, 21.29], [1.106, 8.988, 23.248], [4.042, 8.443, 18.276], [9.226, 0.295, 14.116], [8.794, 8.987, 23.296], [6.693, 3.707, 19.108], [6.393, 3.741, 21.283], [1.167, 0.256, 19.268], [6.645, 0.259, 19.11], [1.152, 3.653, 19.117], [7.645, 3.739, 22.869], [3.548, 8.992, 23.292], [6.352, 8.99, 23.237], [4.984, 8.991, 21.762], [2.429, 9.218, 19.134], [10.236, 8.99, 21.774], [3.547, 1.99, 23.292], [2.969, 1.05, 16.571], [3.864, 3.739, 21.475], [5.627, 8.954, 14.705], [3.074, 6.747, 18.777], [10.379, 9.016, 19.638], [3.868, 7.24, 21.483], [5.211, 2.019, 19.589], [4.984, 1.991, 21.762], [7.648, 0.238, 22.869], [1.103, 1.991, 23.25], [10.236, 1.99, 21.775], [2.398, 3.738, 22.872], [9.12, 1.966, 17.682], [7.969, 0.255, 17.428], [9.117, 7.242, 21.477], [6.348, 5.49, 23.24], [2.398, 7.239, 22.873], [6.394, 7.238, 21.281], [1.147, 7.242, 21.289], [7.786, 5.418, 19.317], [3.868, 0.242, 21.476], [5.21, 5.35, 19.606], [10.384, 1.985, 19.62], [2.402, 0.239, 22.874], [3.504, 8.877, 16.459], [1.16, 7.282, 19.009], [8.288, 8.672, 13.254], [5.466, 7.03, 17.706], [7.773, 1.946, 19.338], [1.1, 5.494, 23.241], [9.238, 5.578, 15.365], [8.79, 5.492, 23.292], [4.981, 5.489, 21.764], [6.902, 7.212, 19.162], [6.352, 1.992, 23.236], [7.786, 9.075, 19.323], [0.17, 5.486, 19.602], [4.606, 0.153, 15.63], [1.545, 7.22, 14.987], [9.12, 0.239, 21.483], [1.146, 0.238, 21.293], [6.395, 0.238, 21.283], [9.201, 9.125, 17.723], [10.232, 5.492, 21.768], [3.158, 9.869, 14.289], [9.61, 9.297, 15.519], [4.29, 5.361, 17.943], [2.79, 1.429, 12.591], [4.97, 1.699, 14.594], [9.248, 5.339, 17.518], [4.914, 1.9, 12.495], [9.879, 5.506, 12.834], [5.271, 3.778, 17.548], [6.677, 9.446, 13.289], [2.435, 9.389, 11.955], [9.803, 7.31, 14.268], [7.932, 3.569, 17.434], [3.83, 7.557, 14.641], [5.221, 0.348, 17.599], [3.453, 5.903, 16.168], [1.432, 4.542, 14.978], [10.045, 3.86, 14.351], [1.424, 9.756, 15.981], [0.8, 10.458, 13.832], [1.035, 5.863, 17.315]]}, "run_times": ["melt and quench of 2 cells with the learned potential PET-MAD, 64 runs (165 atoms): 2,120 to 9,281 s each on 4 vCPUs (AMD EPYC, Intel Xeon).", "r²SCAN relaxation, 128 runs (165 atoms): 113 to 1,138 s each on 16 vCPUs (AMD EPYC, Intel Xeon).", "HSE06 single point, 4 runs (165 atoms): 720 to 931 s each on 16 vCPUs (Intel Xeon)."]}